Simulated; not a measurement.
{"material": "amorphous Hf₆₇Ti₂₃Nb₁₀ oxide", "family": "amorphous high-κ oxides", "design": {"base": "Hf", "second": "Ti", "second_percent": 23, "third": "Nb", "third_percent": 10, "fourth": null, "fourth_percent": 0, "nitrogen": 0}, "nominal_atomic_percent": {"Hf": 21.97, "Nb": 3.28, "O": 67.21, "Ti": 7.54}, "method": "The learned potential PET-MAD-S 1.6 cooled 6 melts of about 99 atoms (starting temperature 3900 to 4500 K) at 85 to 270 K/ps, with its pressure corrected to DFT's, to 45% of their starting temperature, and then to 300 K in a few ps. r²SCAN+rVV10 then relaxed each glass's atoms and volume at 0 K. Springs kept the hot anions from pairing. So fast a quench leaves more disorder than a real glass has, and the composition may really crystallise or unmix. VASP then calculated the cells in r²SCAN+rVV10 at one k-point, without spin. A cell counts as relaxed if no force is over 0.15 eV/Å. A learned potential proposes how the ions follow a strain or a field, and directions in which it slides are pinned. That can leave one cell's modulus a fifth too high. The moduli are Voigt's averages, an upper bound. Neighbours are counted within 1.32 times the cation's usual distance to its three nearest anions, and their means are over the cations. The mean bond length averages each kind of bond's median. The formation energy is from the elements' crystals and molecules, whose runs had their own cutoff and k-meshes, with no correction. The electrons' responses are plain r²SCAN's. The spectrum is of independent electrons on a finer mesh, with the empty bands raised by HSE06's shift. Tauc's line is fitted where α is 30,000 to 200,000 per cm, and no gap is given where it ends well below the cells' lowest transitions. The index is at 633 nm, from ε∞ in a finite field, with that spectrum's dispersion.", "check_against_measurements": {"summary": "Against measurements on dense films and bulk glasses of oxides and oxynitrides, this method's mean error, and its root-mean-square error in a change, were: density 1% low and 5% (45 cases); Young's modulus 18% low and 21% (29 cases); index 1% high and 3% (34 cases); dielectric constant κ 3% low and 37% (76 cases); Tauc gap 13% low and 23% (31 cases, and 1 with no value). Over amorphous materials of all sorts, they were 1% high and 2% for 50 bond lengths, and 1% high and 13% for 53 coordination numbers. No formation energy or thermal conductivity was compared.", "properties": {"density": {"bar": "met", "least_change_taken_as_resolved": "12%"}, "Young's modulus": {"bar": "missed, with an error in a change of 21% (23% among films), against a bar of 11% and 64% for predicting no change", "least_change_taken_as_resolved": "26%"}, "refractive index": {"bar": "missed, with an error in a change of 4.1% among films, against a bar of 3.5% and 19% for predicting no change", "least_change_taken_as_resolved": "7%"}, "dielectric constant κ": {"bar": "missed, with an error in a change of 37% (45% among films), against a bar of 15% and 90% for predicting no change", "least_change_taken_as_resolved": "57%"}, "Tauc gap": {"bar": "missed, with an error in a change of 23%, against a bar of 9% and 39% for predicting no change", "least_change_taken_as_resolved": "26%"}, "mean bond length": {"bar": "missed, with an error in a change of 2.7% among films, against a bar of 2% and 22% for predicting no change", "least_change_taken_as_resolved": "4%"}, "mean coordination number": {"bar": "missed, with an error in a change of 13% (15% among films), against a bar of 10% and 69% for predicting no change", "least_change_taken_as_resolved": "17%"}}}, "density_g_per_cm3": {"mean": 7.682, "standard_error": 0.024, "cells": 6}, "youngs_modulus_gpa": {"mean": 131.543, "standard_error": 4.127, "cells": 6}, "refractive_index": {"mean": 2.168, "standard_error": 0.007, "cells": 4}, "static_dielectric_constant": {"mean": 21.116, "standard_error": 1.014, "cells": 4}, "tauc_gap_ev": {"mean": 4.241, "standard_error": 0.122, "cells": 4}, "mean_coordination": {"mean": 6.196, "standard_error": 0.083, "cells": 6}, "mean_bond_length_angstrom": {"mean": 2.066, "standard_error": 0.006, "cells": 6}, "formation_energy_ev_per_atom": {"mean": -3.53, "standard_error": 0.01, "cells": 6}, "reuss_lower_bound_on_youngs_modulus_gpa": 110.74, "neighbours": {"Hf": {"O": {"number": 6.515, "median_distance_angstrom": 2.113}}, "Nb": {"O": {"number": 6.05, "median_distance_angstrom": 2.003}}, "O": {"Hf": {"number": 2.128, "median_distance_angstrom": 2.113}, "Nb": {"number": 0.304, "median_distance_angstrom": 2.003}, "Ti": {"number": 0.588, "median_distance_angstrom": 1.93}}, "Ti": {"O": {"number": 5.318, "median_distance_angstrom": 1.93}}}, "spectrum": {"note": "Near and below the gap it includes the defect states that so fast a quench leaves.", "photon_energy_ev": [3.2, 3.7, 4.2, 4.7, 5.2, 5.7, 6.2, 6.7, 7.2], "epsilon_2": [0.0, 0.001, 0.037, 0.312, 1.196, 2.33, 3.119, 3.727, 4.282]}, "notes_on_the_results": {"remarks": ["1 of the 6 melts showed Bragg peaks at first, and ended amorphous only when cooled again, faster.", "HSE06's highest filled and lowest empty levels at Γ, which may be a defect's, lie 3.73, 4.17, 4.26, 4.22 eV apart in the cells. It puts the six levels on each side of the gap 1.19 eV further apart, on average, than r²SCAN does.", "Tauc's line is fitted to the cells' mean r²SCAN spectrum of independent electrons, raised by that much, where α is 30,000 to 200,000 cm⁻¹. α first reaches 10,000 cm⁻¹ at 4.50 eV and 100,000 cm⁻¹ at 5.15 eV.", "The cells' own indices are 2.178, 2.154, 2.182, 2.156, and those cells' mean density is 7.714 g/cm³."]}, "run_times": ["melt and quench on the learned potential PET-MAD-S 1.6 (with VASP's single points, to correct its pressure), 6 runs (97 to 101 atoms): 5,639 to 9,476 s each on 4 vCPUs (AMD EPYC).", "r²SCAN+rVV10 relaxation in VASP, 6 runs (97 to 101 atoms): 445 to 1,941 s each on 16 vCPUs (AMD EPYC, Intel Xeon).", "r²SCAN response to a field in VASP, 4 runs (97 to 101 atoms): 1,677 to 4,551 s each on 16 vCPUs (AMD EPYC).", "r²SCAN response to a field in VASP (again, by damped steps, as the Born charges had missed their sum rule) (101 atoms): 4,746 s on 16 vCPUs (AMD EPYC).", "r²SCAN+rVV10 force constants in VASP, 4 runs (97 to 101 atoms): 799 to 1,204 s each on 16 vCPUs (AMD EPYC, Intel Xeon).", "r²SCAN+rVV10 elastic constants in VASP, 6 runs (97 to 101 atoms): 1,022 to 4,700 s each on 16 vCPUs (AMD EPYC, Intel Xeon).", "HSE06 levels in VASP, 4 runs (97 to 101 atoms): 208 to 401 s each on 16 vCPUs (AMD EPYC, Intel Xeon).", "r²SCAN optical spectrum in VASP, 4 runs (97 to 101 atoms): 762 to 1,279 s each on 16 vCPUs (AMD EPYC)."]}